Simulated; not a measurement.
{"formula": "ScZrMn4", "space_group": "F-43m", "property": "relaxed structure and formation energy", "method": {"name": "r²SCAN", "program": "dft", "known_error": "On magnetic metals in our tests, it missed measured formation enthalpies by 0.08 eV per atom and volumes by 2% on average. Its competing phases and elements may have used any of our builds. Put on one zero, their energies agreed within 0.13 meV per atom in nine of ten, but about one magnetic run in fifty ended in another state."}, "notes": ["A learned potential took the relaxation's first steps, and DFT finished it. No distortion of lower symmetry was looked for, except any that an order of spins or orbitals brings, so the crystal may be unstable against one.", "The hull is built from a list of measured and predicted phases of these elements, in the same method. Most of those were relaxed by a learned potential and then loosely by DFT, which in a few left the potential's cell as it was.", "In our tests the cohesive energies of 22 transition metals missed by 0.4 eV per atom on average, and a compound carries its elements' errors in proportion.", "The states at the Fermi level are averaged over about 0.1 eV.", "Our list of phases has no other structure of this formula, so none was compared.", "r²SCAN can give a metal moments that are too large, or that the real one lacks, and can choose the wrong order.", "r²SCAN's large moments on Mn made several metals' volumes over 5% too large in our tests."], "caution": "Some of these results are doubtful; see the notes after them.", "structure": {"cell": {"a": 7.333}, "sites": [["Sc", "4a", 0, 0, 0], ["Zr", "4c", 0.25, 0.25, 0.25], ["Mn", "16e", 0.6251, 0.6251, 0.6251]], "relaxed_in": "r²SCAN", "before_relaxation": {"source": "a calculated one from the Alexandria database", "space_group": "F-43m", "cell": {"a": 6.979}, "sites": [["Sc", "4a", 0, 0, 0], ["Zr", "4c", 0.25, 0.25, 0.25], ["Mn", "16e", 0.6251, 0.6251, 0.6251]]}}, "values": {"formation_energy_eV_per_atom": -0.125, "energy_above_hull_meV_per_atom": 30, "cohesive_energy_eV_per_atom": 3.9, "band_gap_eV": 0.0, "states_at_fermi_level_per_eV_per_atom": 0.69, "unenhanced_sommerfeld_coefficient_mJ_per_K2_per_mol_of_atoms": 1.62, "density_g_per_cm3": 5.99, "volume_Å3_per_atom": 16.43, "magnetic_order": "antiferromagnetic", "kind_of_order_is_decided_in_this_method": true, "net_moment_μB_per_formula_unit": 0.0, "dimensions_of_bonding": 3, "is_polar": false, "nearest_neighbours_Å": {"Mn–Mn": 2.59, "Sc–Mn": 3.04, "Zr–Mn": 3.04}, "neighbours": {"Sc": "12 Mn at 3.04 Å and 4 Zr at 3.18 Å", "Zr": "12 Mn at 3.04 Å and 4 Sc at 3.18 Å", "Mn": "6 Mn at 2.59 Å, 3 Sc at 3.04 Å and 3 Zr at 3.04 Å [icosahedron]"}, "lowest_mixture_of_other_formulas": [{"formula": "ScMn2", "space_group": "Fd-3m", "share_of_atoms": 0.5, "formation_energy_eV_per_atom": -0.138, "structure_is_by_analogy": true}, {"formula": "ZrMn2", "space_group": "P6_3/mmc", "share_of_atoms": 0.5, "formation_energy_eV_per_atom": -0.171, "structure_is_from": "the Materials Project"}], "energy_above_that_mixture_meV_per_atom": 30}, "notes_on_the_results": {"notes": ["The formation energy is relative to hcp Sc (ferromagnetic in r²SCAN, unlike the real metal; the moments lower that metal by about 40 meV per Sc atom), ω-Zr (lower in r²SCAN than its usual form) and antiferromagnetic δ-Mn (lower in r²SCAN than its usual form).", "The relaxed crystal is itself among the listed phases, one built by analogy with a form of ScZrFe₄.", "In its magnetic order, a distortion strains the crystal by up to 2.4%, which is averaged out in the structure that is given."]}, "run_times": {"relaxation_and_ground_state": ["The learned potential PET-OMat, first guess at the structure, which DFT may not use (6 atoms): 10 s on 4 vCPUs (AMD EPYC).", "r²SCAN single point, 3 runs (6 atoms, spin-polarised): from 16 s (432 k-points, light settings) to 37 s (5×5×5 k-mesh) on 4 vCPUs (AMD EPYC), summing to 71 s.", "r²SCAN relaxation (6 atoms, 432 k-points, spin-polarised, 6 steps): 17 s on 4 vCPUs (AMD EPYC).", "r²SCAN relaxation, 6 runs (spin-polarised): from 10 s (6 atoms, 432 k-points, 2 steps) to 44 s (12 atoms, 216 k-points, 7 steps) on 16 vCPUs (AMD EPYC), summing to 2.1 min.", "r²SCAN single point, 19 runs: from 5 s (6 atoms, 8×8×8 k-mesh, light settings) to 31 s (12 atoms, 256 k-points, spin-polarised, light settings) on 4 vCPUs (AMD EPYC), summing to 5.1 min.", "r²SCAN single point, 7 runs (spin-polarised): from 10 s (12 atoms, 256 k-points, light settings) to 33 s (12 atoms, 512 k-points) on 16 vCPUs (AMD EPYC), summing to 2.0 min.", "r²SCAN single point with band energies (6 atoms, 1,024 k-points, bands at 353 k-points, spin-polarised): 29 s on 16 vCPUs (AMD EPYC).", "Together these used 1.7 vCPU-hours."]}}